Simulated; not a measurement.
{"formula": "Na4PbGe2S6", "space_group": "C2", "property": "phonon spectrum", "method": {"name": "harmonic phonons by finite displacements in r²SCAN", "program": "The DFT code for the forces and phonopy 4.13 for the dynamical matrices, with our own scripts for the force constants, their interpolation and the sums", "known_error": "In our tests of r²SCAN on insulators without moments, the highest optical frequency at Γ, without any longitudinal shift, was typically 1.3% from the measured one (91 crystals) and the entropy at 298 K 1.2% (62), with nine in ten within about 6 and 4%, but one soft polar mode was 30% too low. Those tests had phonopy's usual interpolation, and not this one, which hasn't been tested against measurement. It's least sure for the softest sound waves, which it can make too stiff or too soft, and so for the displacements, above all in layers, chains or molecules."}, "notes": ["The force constants are from frozen waves at 6 distinct wavevectors, on a superlattice that is at least 13 Å across.", "The LO–TO splitting is from Born charges and ε∞ found by perturbation theory with r²SCAN.", "The optical frequencies at Γ are without the shift of the longitudinal modes.", "The sums over the modes are given whether or not the crystal survives to each temperature, and leave out anharmonicity and thermal expansion.", "An instability between the calculated wavevectors could be missed, as could a weak one to a uniform strain.", "The Debye temperature is that of a Debye spectrum with the same mean frequency, and can lie far from the usual one, which rests on the sound waves.", "Wavevectors q are in the reciprocal axes of the conventional cell. After ≡ comes the shortest equivalent one.", "The vibrations are calculated without spin–orbit coupling, which can shift them with such heavy atoms.", "The remaining notes are on the crystal's structure and ground state.", "The gap in r²SCAN is typically 20 to 30% too narrow, by our tests.", "With spin–orbit coupling a gap in r²SCAN is usually too narrow, so it needn't be nearer the real one than the gap without."], "structure": {"cell": {"a": 6.838, "b": 11.801, "c": 7.715, "beta": 107.12}, "sites": [["Na", "2a", 0, 0, 0], ["Na", "2a", 0, 0.3213, 0], ["Na", "2a", 0, 0.6449, 0], ["Na", "2b", 0, 0.4883, 0.5], ["Pb", "2b", 0, 0.1572, 0.5], ["Ge", "4c", 0.0524, 0.8223, 0.6629], ["S", "4c", 0.2265, 0.8229, 0.2455], ["S", "4c", 0.2403, 0.9774, 0.7535], ["S", "4c", 0.2375, 0.6659, 0.7523]], "relaxed_in": "r²SCAN", "starting_structure": "a calculated one from the Materials Project"}, "values": {"has_imaginary_modes": false, "highest_frequency_cm-1": 414, "optical_frequencies_at_gamma_cm-1": [58, 70, 71, 94, 100, 104, 106, 118, 120, 123, 125, 130, 133, 135, 140, 140, 148, 152, 164, 166, 184, 192, 193, 194, 197, 208, 209, 214, 215, 281, 341, 364, 368, 374, 378, 397], "highest_longitudinal_frequency_at_gamma_cm-1": 414, "frequencies_at_zone_boundary_cm-1": {"q = (0, 0, 1/2)": [40, 42, 54, 72, 73, 81, 82, 86, 101, 104, 119, 119, 126, 130, 130, 132, 135, 139, 147, 148, 154, 157, 160, 178, 181, 183, 195, 201, 209, 214, 246, 255, 282, 351, 364, 367, 373, 378, 397], "q = (1, 0, 0) ≡ (0, 1, 0)": [42, 48, 56, 59, 71, 89, 92, 98, 101, 104, 106, 111, 114, 129, 130, 132, 142, 148, 152, 153, 159, 164, 170, 178, 188, 192, 192, 200, 200, 209, 213, 219, 282, 342, 366, 377, 381, 397, 406], "q = (1/2, 1/2, 0)": [45, 49, 58, 61, 74, 87, 90, 93, 100, 106, 115, 116, 123, 126, 130, 134, 137, 141, 144, 146, 157, 164, 171, 176, 182, 193, 194, 200, 203, 213, 216, 224, 281, 343, 370, 375, 378, 397, 404], "q = (1/2, 1/2, 1/2)": [46, 49, 56, 66, 71, 81, 84, 90, 99, 100, 111, 114, 120, 128, 130, 134, 138, 145, 149, 156, 159, 166, 169, 175, 184, 189, 192, 197, 207, 213, 217, 224, 281, 341, 368, 379, 382, 396, 398], "q = (1, 0, 1/2) ≡ (0, 1, 1/2)": [46, 51, 56, 74, 74, 81, 85, 89, 101, 104, 104, 117, 118, 129, 133, 136, 140, 141, 143, 151, 153, 156, 163, 177, 182, 194, 195, 200, 204, 216, 223, 226, 280, 342, 377, 378, 381, 388, 397]}, "dispersion_cm-1": {"(ζ, 0, 0)": {"ζ = 0": [0, 0, 0, 58, 71, 74, 96, 101, 106, 108, 119, 120, 125, 125, 133, 135, 137, 140, 144, 148, 159, 166, 171, 184, 192, 193, 195, 202, 208, 209, 214, 235, 281, 343, 365, 368, 374, 397, 411], "ζ = 1/2*": [47, 49, 56, 68, 72, 86, 91, 95, 99, 106, 113, 118, 120, 128, 133, 134, 137, 139, 145, 148, 159, 162, 167, 179, 181, 192, 196, 200, 201, 212, 214, 226, 281, 344, 369, 374, 382, 397, 403], "ζ = 1": [42, 48, 56, 59, 71, 89, 92, 98, 101, 104, 106, 111, 114, 129, 130, 132, 142, 148, 152, 153, 159, 164, 170, 178, 188, 192, 192, 200, 200, 209, 213, 219, 282, 342, 366, 377, 381, 397, 406]}, "(0, ζ, 0)": {"ζ = 0": [0, 0, 0, 58, 70, 77, 94, 100, 104, 107, 118, 120, 123, 126, 130, 133, 138, 140, 140, 152, 164, 166, 171, 186, 192, 194, 197, 205, 209, 214, 215, 220, 281, 341, 364, 369, 378, 397, 411], "ζ = 1/2*": [28, 36, 51, 58, 69, 78, 93, 98, 101, 110, 112, 113, 122, 124, 129, 132, 141, 146, 149, 152, 163, 165, 170, 184, 189, 193, 197, 198, 206, 210, 214, 220, 282, 342, 365, 373, 379, 397, 408], "ζ = 1": [42, 48, 56, 59, 71, 89, 92, 98, 101, 104, 106, 111, 114, 129, 130, 132, 142, 148, 152, 153, 159, 164, 170, 178, 188, 192, 192, 200, 200, 209, 213, 219, 282, 342, 366, 377, 381, 397, 406]}, "(0, 0, ζ)": {"ζ = 0": [0, 0, 0, 62, 70, 71, 96, 101, 104, 106, 118, 120, 123, 125, 130, 133, 135, 140, 142, 148, 158, 164, 166, 184, 193, 193, 196, 208, 209, 209, 214, 261, 281, 351, 364, 368, 374, 378, 397], "ζ = 1/4*": [27, 28, 43, 66, 70, 73, 89, 95, 100, 107, 119, 121, 123, 128, 131, 132, 137, 141, 143, 150, 157, 159, 170, 177, 182, 190, 196, 200, 208, 213, 234, 259, 282, 351, 364, 368, 373, 378, 397], "ζ = 1/2": [40, 42, 54, 72, 73, 81, 82, 86, 101, 104, 119, 119, 126, 130, 130, 132, 135, 139, 147, 148, 154, 157, 160, 178, 181, 183, 195, 201, 209, 214, 246, 255, 282, 351, 364, 367, 373, 378, 397]}}, "density_of_states": {"bin_width_cm-1": 25, "percent_of_modes": [0, 5, 7, 10, 11, 16, 11, 10, 10, 2, 0, 3, 0, 3, 4, 8, 1]}, "mean_frequency_cm-1": 177, "mean_frequency_by_element_cm-1": {"Na": 142, "Pb": 60, "Ge": 211, "S": 209}, "debye_temperature_of_the_mean_frequency_K": 340, "widest_gap_cm-1": 59, "branch_groups": [{"branches": 32, "range_cm-1": [0, 261], "kinetic_energy_percent": {"S": 42, "Na": 37, "Ge": 12}}, {"branches": 1, "range_cm-1": [280, 282], "kinetic_energy_percent": {"Ge": 55, "S": 44}}, {"branches": 1, "range_cm-1": [341, 351], "kinetic_energy_percent": {"S": 92}}, {"branches": 5, "range_cm-1": [364, 414], "kinetic_energy_percent": {"S": 66, "Ge": 34}}], "zero_point_energy_meV_per_atom": 32.9, "vibrational_free_energy_meV_per_atom": {"50 K": 32, "100 K": 28, "200 K": 9, "298 K": -22, "600 K": -156, "1000 K": -394}, "vibrational_entropy_J_per_K_mol_atoms": {"50 K": 4.0, "100 K": 12.0, "200 K": 24.9, "298 K": 33.9, "600 K": 50.6, "1000 K": 63.2}, "isochoric_heat_capacity_J_per_K_mol_atoms": {"50 K": 7.6, "100 K": 15.5, "200 K": 21.3, "298 K": 23.1, "600 K": 24.5, "1000 K": 24.8}, "isochoric_specific_heat_at_298_K_J_per_g_K": 0.472, "mean_on_site_force_constant_N_per_m": {"Na": 30, "Pb": 56, "Ge": 259, "S": 103}, "rms_displacement_along_one_axis_at_298_K_Å": {"Na": 0.151, "Pb": 0.119, "Ge": 0.096, "S": 0.116}, "rms_displacement_along_one_axis_at_0_K_Å": {"Na": 0.076, "Pb": 0.04, "Ge": 0.042, "S": 0.058}, "rms_displacement_by_axis_at_298_K_Å": {"Na": {"a": 0.155, "b": 0.148, "c": 0.152}, "Pb": {"a": 0.115, "b": 0.115, "c": 0.126}, "Ge": {"a": 0.097, "b": 0.097, "c": 0.096}, "S": {"a": 0.114, "b": 0.115, "c": 0.118}}}, "ground_state": {"method": "r²SCAN", "program": "dft", "energy_above_hull_meV_per_atom": 0, "magnetic_order": "none"}, "notes_on_the_results": {"notes": ["For the interpolation, each force constant, apart from the dipoles' part, which is summed by Ewald's method, is shared among its pair's periodic images, with weights that fall as the seventh power of their distance, and the shares are then adjusted to meet Born and Huang's conditions of rotational invariance and zero stress. That leaves the modes at the superlattice's own wavevectors as they were calculated.", "The zone's boundary is listed only where a wave doubles the cell. The softest mode there has 64% of its kinetic energy on Pb, 17% on S and 15% on Ge, and moves the atoms mostly along b. Pb moves furthest.", "The dispersion's lines are in the reciprocal axes of the conventional cell, and run from Γ up to the wave that doubles the primitive cell. A point with * is interpolated, which is least sure for the lowest branches, and can make a real mode imaginary, or an imaginary one real. At ζ = 0 the longitudinal modes have their shift for that direction."]}, "run_times": {"this_property": ["r²SCAN single point (13 atoms, 128 k-points): 42 s on 4 vCPUs (Intel Xeon).", "r²SCAN single point, 184 runs: from 8 s (13 atoms, 128 k-points) to 56 s (26 atoms, 64 k-points) on 16 vCPUs, summing to 92 min.", "r²SCAN DFPT permittivity and Born charges with their ground state (13 atoms, 60 k-points, further k-points of its own for the field's response): 40 s on 16 vCPUs (Intel Xeon).", "phonopy, phonon spectrum and thermal properties from given force constants (13 atoms): 2 s on 4 vCPUs (AMD EPYC).", "phonopy, phonon spectrum and thermal properties from given force constants (13 atoms): 22 s on 1 vCPU (Intel Xeon).", "phonopy, phonon density of states from given force constants (13 atoms): 7 s on 1 vCPU (Intel Xeon).", "phonopy, phonon dispersion from given force constants (13 atoms): 1 s on 1 vCPU (Intel Xeon).", "Together these used 25 vCPU-hours."]}}